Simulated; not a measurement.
{"formula": "MnRuRhSn", "space_group": "F-43m", "property": "Mössbauer parameters", "of": {"nucleus": "119Sn"}, "method": {"name": "r²SCAN", "program": "dft", "known_error": "In our tests its isomer shifts missed 27 measured ones by 0.12 mm/s on average, and its splittings were typically a quarter off, and too large for tin(II)."}, "notes": ["The parameters are for atoms at rest. Velocities are for the γ ray of 23.87 keV. The splitting has the sign of eQVzz, for the excited level's tabulated quadrupole moment Q of −132 mb (Stone, IAEA, INDC(NDS)-0833, 2021).", "The hyperfine field rests on the calculated magnetic order, leaves out its orbital and dipolar parts, and isn't given as a value. At Sb in Pd₂MnSb it was 15% too large (Phys. Rev. C 13, OSTI 7362589).", "The isomer shift is against CaSnO₃ or SnO₂, from the density at the nucleus by a straight line that is fitted to the measured shifts of 27 sites. How well it ranks similar crystals hasn't been tested.", "Spin–orbit coupling is left out, which can move the gradients at and beside Sn. In our tests it moved some heavy elements' by next to nothing, and Bi's in Bi₂Se₃ by over half.", "The gradients are those of the magnetic state, whose order, uneven filling of the orbitals or slight distortion can give a site a gradient or an asymmetry that the structure's symmetry forbids.", "The remaining notes are on the crystal's structure and ground state.", "r²SCAN can give a metal moments that are too large, or that the real one lacks, and can choose the wrong order."], "caution": "The crystal's structure or ground state is in some doubt; see the notes after the results.", "values": {"sites": {"Sn": {"isomer_shift_mm_per_s": 1.25, "quadrupole_splitting_mm_per_s": -0.07, "Vzz_1e21_V_per_m2": 0.84, "asymmetry": 0, "Vzz_axis": "along ⟨111⟩ (along its bonds to Rh and Ru)", "contact_hyperfine_field_T": null}}}, "structure": {"cell": {"a": 6.235}, "sites": [["Mn", "4a", 0, 0, 0], ["Ru", "4c", 0.25, 0.25, 0.25], ["Rh", "4d", 0.75, 0.75, 0.75], ["Sn", "4b", 0.5, 0.5, 0.5]], "relaxed_in": "r²SCAN", "starting_structure": "a calculated one from the Alexandria database"}, "ground_state": {"method": "r²SCAN", "program": "dft", "energy_above_hull_meV_per_atom": 11, "magnetic_order": "antiferromagnetic"}, "notes_on_the_results": {"notes": ["At Sn the calculation gives a contact hyperfine field of size 1.0 T.", "By Löwdin's projections, Sn's valence shell holds 1.31 s and 2.90 p electrons, of which the p orbital along the axis of Vzz holds 0.97 electrons, and the two across it 0.97 each on average. These counts move charge from anions to cations, so they compare only between sites with like neighbours, and to about 0.03 electron. In our tests an imbalance of under 0.2 electron followed the gradient poorly. In a few test crystals an s electron was worth about +3.6 mm/s of shift, and a p electron −0.4.", "The structure's symmetry would allow no gradient at Sn, but the magnetic order, or a distortion too slight to be shown, breaks that symmetry.", "The remaining notes are on the crystal's structure and ground state.", "In its magnetic order, a distortion shifts atoms by up to 0.01 Å, which is averaged out in the structure that is given."]}, "run_times": {"this_property": ["r²SCAN single point with electric field gradients, 2 runs (8 atoms, spin-polarised): 40 s (1,728 k-points) and 65 s (4,000 k-points) on 16 vCPUs (AMD EPYC).", "r²SCAN single point (8 atoms, 2,048 k-points, spin-polarised): 50 s on 16 vCPUs (AMD EPYC).", "Together these used 41 vCPU-minutes."]}}